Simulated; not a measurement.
{"formula": "Sc2NbFe9", "space_group": "R-3m", "property": "electric field gradients and quadrupole couplings", "method": {"name": "r²SCAN", "program": "dft", "known_error": "In our tests on 74 crystals, none a known magnet or with a U, 83 quadrupole couplings lay typically 10% from the measured ones, but small ones can be far off, and in four salts with nearly degenerate d orbitals Fe's Mössbauer splittings were mostly 1.6 to 3 times too large."}, "notes": ["The gradients are for atoms at rest. Vzz is the tensor's principal value of largest size. A coupling is the size of eQVzz/h, for the isotope's tabulated quadrupole moment Q (Stone, IAEA, INDC(NDS)-0833, 2021). A site's number counts its element's sites in the structure's order.", "At Sc, Fe1, Fe2 and Fe3, a coarser mesh of k-points may change the gradient by up to a quarter, or by 0.04 × 10²¹ V/m² where it is small.", "The gradients are those of the magnetic state, whose order, uneven filling of the orbitals or slight distortion can give a site a gradient or an asymmetry that the structure's symmetry forbids. Where it makes a site's atoms differ, the largest is given. An NQR line leaves out the hyperfine field of that order, which would split it.", "The remaining notes are on the crystal's structure and ground state.", "r²SCAN puts the magnetic metals Cr, Fe and Co too low in energy beside many of their compounds, so one that has been made can seem unstable, most of all where that element is among its competing phases.", "r²SCAN can give a metal moments that are too large, or that the real one lacks, and can choose the wrong order."], "values": {"sites": {"Sc": {"Vzz_1e21_V_per_m2": 0.75, "asymmetry": 0.0, "isotope": "45Sc", "quadrupole_coupling_size_MHz": 3.97, "highest_NQR_line_MHz": 0.851}, "Nb": {"Vzz_1e21_V_per_m2": 8.12, "asymmetry": 0.0, "Vzz_axis": "along c", "isotope": "93Nb", "quadrupole_coupling_size_MHz": 62.8, "highest_NQR_line_MHz": 10.5}, "Fe1": {"Vzz_1e21_V_per_m2": -5.89, "asymmetry": 0.0}, "Fe2": {"Vzz_1e21_V_per_m2": -7.22, "asymmetry": 0.0}, "Fe3": {"Vzz_1e21_V_per_m2": -5.6, "asymmetry": 0.56}}}, "structure": {"cell": {"a": 4.905, "c": 23.915}, "sites": [["Sc", "6c", 0, 0, 0.1422], ["Nb", "3a", 0, 0, 0], ["Fe", "3b", 0, 0, 0.5], ["Fe", "6c", 0, 0, 0.333], ["Fe", "18h", 0.1661, 0.8339, 0.2505]], "relaxed_in": "r²SCAN", "starting_structure": "a calculated one from the Alexandria database"}, "ground_state": {"method": "r²SCAN", "program": "dft", "energy_above_hull_meV_per_atom": 103, "magnetic_order": "ferrimagnetic"}, "notes_on_the_results": {"notes": ["By Löwdin's projections, Nb's d orbitals hold 4.27 electrons, and dxy + dx²−y² − (dxz + dyz)/2 − dz² is +0.17, with z along the axis of Vzz. These counts move charge from anions to cations, so they compare only between sites with like neighbours, and to about 0.03 electron. A positive imbalance makes Vzz more positive, but uneven p orbitals, which aren't counted, often outweigh it."]}, "run_times": {"this_property": ["r²SCAN single point with electric field gradients, 2 runs (12 atoms, spin-polarised): 25 s (500 k-points) and 55 s (1,323 k-points) on 16 vCPUs.", "r²SCAN single point (12 atoms, 500 k-points, spin-polarised): 25 s on 16 vCPUs (AMD EPYC).", "Together these used 28 vCPU-minutes."]}}